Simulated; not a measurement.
{"formula": "Rb2KFeF6", "space_group": "Fm-3m", "property": "orbital make-up of the electronic states", "method": {"name": "r²SCAN+U (U = 2.5 eV on Fe), with Löwdin's projections of the states", "program": "our DFT code", "known_error": "In our tests on eleven compounds of Cr to Ni, VASP's U, which acts on other orbitals than our DFT code's, gave the d states 1 to 9 points more of the valence edge, in one made the lowest empty state another band's, and moved the d states' centre up by up to 0.4 eV and the anion's p down by up to 0.6 in the five where those were compared, while another choice of orbitals often changes a share by 10 to 60% of itself."}, "notes": ["Our DFT code projects the states on free atoms' orbitals, made orthogonal by Löwdin's method, and our own script averages over energy, so counts and shares are approximate.", "A shell's centre is the mean energy of the middle 80% of its filled states, over all its element's atoms, and its marks are the means around their 10% and 90% points. Its count includes its share of the bonds, so a formally empty shell has one too.", "What a shell has below the lowest energy that is counted, as in the 2s bands of N, O and F, is left out, so its count can be short.", "Energies are from the valence-band top, and states are counted down to −12 eV, or −17 for Rb 4p and K 3p. A shell may have gaps between its marks, so its centre is a mean and needn't be a level. Weight in a distant band can pull a mark far out, and the centre too.", "The U lowers the filled states of the shell that it acts on and raises the empty ones, so these figures depend on its size.", "The shares of the highest filled and the lowest empty state are means over any states that are degenerate with them. Those within 0.3 eV can differ, since a flatter band nearby can outweigh that state.", "The rest of the states lies in shells that aren't named, such as most elements' outer s, or in no orbital, as between the atoms. Most metals' empty p shells aren't projected on, so their neighbours' counts and shares take in part of that weight.", "These states are calculated without spin–orbit coupling, which would split Rb 4p.", "The remaining notes are on the crystal's structure and ground state.", "In our tests on five chlorides and bromides, the gap in r²SCAN with a U was up to 1.5 eV too narrow. We have tested no fluoride, whose gap may be several eV too narrow.", "r²SCAN+U can choose the wrong magnetic order, or give one to a crystal that really has none."], "caution": "The crystal's structure or ground state is in some doubt; see the notes after the results.", "structure": {"cell": {"a": 8.872}, "sites": [["Rb", "8c", 0.25, 0.25, 0.25], ["K", "4a", 0, 0, 0], ["Fe", "4b", 0.5, 0.5, 0.5], ["F", "24e", 0.2814, 0, 0]], "relaxed_in": "r²SCAN+U (U = 2.5 eV on Fe)", "starting_structure": "a measured one from the Crystallography Open Database"}, "values": {"filled_shells": {"Rb 4p": {"electrons_per_atom": 6.0, "centre_eV": -8.16, "lower_mark_eV": -8.2, "upper_mark_eV": -8.1}, "K 3p": {"electrons_per_atom": 6.0, "centre_eV": -10.02, "lower_mark_eV": -10.0, "upper_mark_eV": -9.8}, "Fe 3d": {"electrons_per_atom": 5.5, "centre_eV": -4.96, "lower_mark_eV": -6.0, "upper_mark_eV": -1.1}, "F 2p": {"electrons_per_atom": 5.8, "centre_eV": -1.98, "lower_mark_eV": -3.5, "upper_mark_eV": -1.1}}, "shares_within_0.3_eV_of_the_valence_band_top_percent": {"F 2p": 71, "Fe 3d": 26, "the rest": 3}, "shares_within_0.3_eV_of_the_conduction_band_bottom_percent": {"Fe 3d": 92, "F 2p": 7, "the rest": 1}, "shares_of_the_highest_filled_state_percent": {"F 2p": 72, "Fe 3d": 25, "the rest": 3}, "shares_of_the_lowest_empty_state_percent": {"Fe 3d": 92, "F 2p": 6, "the rest": 2}, "other_spins_edge_below_the_valence_band_top_eV": 1.02, "other_spins_edge_above_the_conduction_band_bottom_eV": 2.33, "top_and_bottom_have_opposite_spins": true}, "ground_state": {"method": "r²SCAN+U", "program": "our DFT code", "energy_above_hull_meV_per_atom": 0, "magnetic_order": "ferromagnetic", "kind_of_order_is_decided_in_this_method": false}, "notes_on_the_results": {"notes": ["The highest energy at which Rb 4p holds most of the states is −8.05 eV, and the next band begins 2.00 eV above that. The highest energy at which K 3p holds most of the states is −10.00 eV, and the next band begins 1.65 eV above that.", "The remaining notes are on the crystal's structure and ground state.", "The magnetic order is undecided, since the lowest states are too close to rank with confidence.", "The gap depends on the order: in r²SCAN+U and on the same k-points, another state, with opposed spins and no net moment, has a gap that is 0.12 eV wider."]}, "run_times": {"this_property": ["Our DFT code, r²SCAN+U single point with density of states (10 atoms, 5×5×5 k-mesh, 11×11×11 k-mesh for the density of states, spin-polarised): 10 s on 16 vCPUs (AMD EPYC)."]}}